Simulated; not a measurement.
{"formula": "Ni6GeB2", "space_group": "Immm", "property": "electric field gradients and quadrupole couplings", "method": {"name": "r²SCAN", "program": "our DFT code", "known_error": "In our tests on 74 crystals, 83 quadrupole couplings of various elements lay typically 10% from the measured ones, and within 25% four times in five, though small ones can be far off."}, "notes": ["The gradients are for atoms at rest. Vzz is the tensor's principal value of largest size. A coupling is the size of eQVzz/h, for the isotope's tabulated quadrupole moment Q (Stone, IAEA, INDC(NDS)-0833, 2021). A site's number counts its element's sites in the structure's order."], "caution": "Some of these results are doubtful; see the notes after them.", "values": {"sites": {"Ni1": {"Vzz_1e21_V_per_m2": -4.52, "asymmetry": 0.55, "isotope": "61Ni", "quadrupole_coupling_size_MHz": 17.7, "highest_NQR_line_MHz": 9.28}, "Ni2": {"Vzz_1e21_V_per_m2": -4.34, "asymmetry": 0.77, "isotope": "61Ni", "quadrupole_coupling_size_MHz": 17.0, "highest_NQR_line_MHz": 9.31}, "Ni3": {"Vzz_1e21_V_per_m2": -4.27, "asymmetry": 0.55, "isotope": "61Ni", "quadrupole_coupling_size_MHz": 16.7, "highest_NQR_line_MHz": 8.77}, "Ge1": {"Vzz_1e21_V_per_m2": 5.65, "asymmetry": 0.84, "isotope": "73Ge", "quadrupole_coupling_size_MHz": 26.8, "highest_NQR_line_MHz": 4.2}, "Ge2": {"Vzz_1e21_V_per_m2": -2.47, "asymmetry": 0.77, "isotope": "73Ge", "quadrupole_coupling_size_MHz": 11.7, "highest_NQR_line_MHz": 1.85}, "B1": {"Vzz_1e21_V_per_m2": 0.94, "asymmetry": 0.71, "Vzz_axis": "along b (towards a neighbouring B)", "isotope": "11B", "quadrupole_coupling_size_MHz": 0.922, "highest_NQR_line_MHz": 0.499}, "B2": {"Vzz_1e21_V_per_m2": 0.26, "asymmetry": 0.13, "Vzz_axis": "along b", "isotope": "11B", "quadrupole_coupling_size_MHz": 0.259, "highest_NQR_line_MHz": 0.13}}}, "structure": {"cell": {"a": 6.68, "b": 6.86, "c": 7.583}, "sites": [["Ni", "8l", 0, 0.2039, 0.2408], ["Ni", "8m", 0.3113, 0, 0.327], ["Ni", "8n", 0.2962, 0.1885, 0], ["Ge", "2a", 0, 0, 0], ["Ge", "2c", 0.5, 0.5, 0], ["B", "4g", 0, 0.352, 0], ["B", "4j", 0.5, 0, 0.1202]], "relaxed_in": "r²SCAN", "starting_structure": "a calculated one from the Alexandria database"}, "ground_state": {"method": "r²SCAN", "program": "our DFT code", "energy_above_hull_meV_per_atom": 45, "magnetic_order": "none"}, "notes_on_the_results": {"notes": ["By Löwdin's projections, B1's p orbital along the axis of Vzz holds 0.80 electrons, and the two across it 1.01 each on average; B2's p orbital along the axis of Vzz holds 0.97 electrons, and the two across it 0.95 each on average. These counts move charge from anions to cations, so they compare only between sites with like neighbours, and to about 0.03 electron. In our tests such counts followed large changes of a gradient, but not always those of about 10%.", "The gradient at Ni1, Ni2 and Ni3 is less sure than the known error says. In our repeats of gradients over 0.3 × 10²¹ V/m² that passed our other checks, our DFT code's and VASP's sizes differed by over a quarter at 17 of 48 sites of Ni and 12 of 44 of Ir, against 4% of all others.", "At Ni1, Ni2, Ni3, Ge1 and Ge2, a coarser mesh of k-points may change the gradient by up to a quarter, or by 0.04 × 10²¹ V/m² where it is small.", "Where the asymmetry is near 1, Vzz's sign and axis say little."]}, "run_times": {"this_property": ["Our DFT code, r²SCAN single point with electric field gradients, 2 runs (18 atoms): 27 s (8×8×8 k-mesh) and 69 s (11×11×11 k-mesh) on 16 vCPUs (Intel Xeon).", "Our DFT code, r²SCAN single point (18 atoms, 8×8×8 k-mesh): 38 s on 16 vCPUs (Intel Xeon).", "Together these used 36 vCPU-minutes."]}}